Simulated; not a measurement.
{"formula": "Ca2CdNpO6", "space_group": "R3", "property": "orbital make-up of the electronic states", "method": {"name": "r²SCAN+U (U = 1 eV on Np), with Löwdin's projections of the states", "program": "dft", "known_error": "We haven't tested it with a U on an f shell, and without a U another choice of orbitals often changes a share by 10 to 60% of itself, and typically moves a centre by 0.1 eV, or by 0.3 for an early metal's d and 0.7 for a metal's p."}, "notes": ["The DFT code projects the states on free atoms' orbitals, made orthogonal by Löwdin's method, and our own script averages over energy, so counts and shares are approximate.", "A shell's centre is the mean energy of the middle 80% of its filled states, over all its element's atoms, and its marks are the means around their 10% and 90% points. Its count includes its share of the bonds, so a formally empty shell has one too.", "What a shell has below the lowest energy that is counted, as in the 2s bands of N, O and F, is left out, so its count can be short.", "In our tests against measurement (in arXiv:1505.05245 and arXiv:2007.11150), r²SCAN put the d states of Zn and Cd 1.6 to 3.2 eV too high.", "Energies are from the valence-band top, and states are counted down to −12 eV, or −17 for Cd 4d. A shell may have gaps between its marks, so its centre is a mean and needn't be a level. Weight in a distant band can pull a mark far out, and the centre too.", "The U lowers the filled states of the shell that it acts on and raises the empty ones, so these figures depend on its size.", "In reality the 5f states of Np are much changed by spin–orbit coupling and by correlation, which are left out, so their figures are only a rough guide.", "The shares of the highest filled and the lowest empty state are means over any states that are degenerate with them. Those within 0.3 eV can differ, since a flatter band nearby can outweigh that state.", "The rest of the states lies in shells that aren't named, such as most elements' outer s, or in no orbital, as between the atoms. Most metals' empty p shells aren't projected on, so their neighbours' counts and shares take in part of that weight.", "The empty d shell of Ca is projected on for the shares, and not for the counts.", "The d shells of Ca and Np are wide enough to take in part of the neighbours' states, so their weight in the filled states can be too high.", "The remaining notes are on the crystal's structure and ground state.", "The ground state's moments on neptunium are the spins alone, without the orbital moments that spin–orbit coupling brings. The real moments on neptunium, and their order, may be quite different, or they may vanish.", "With spin–orbit coupling a gap in r²SCAN+U is usually too narrow, so it needn't be nearer the real one than the gap without.", "r²SCAN+U can choose the wrong magnetic order, or give one to a crystal that really has none."], "caution": "The crystal's structure or ground state is in some doubt; see the notes after the results.", "structure": {"cell": {"a": 5.775, "c": 14.811}, "sites": [["Ca", "3a", 0, 0, 0], ["Ca", "3a", 0, 0, 0.4922], ["Cd", "3a", 0, 0, 0.2174], ["Np", "3a", 0, 0, 0.7087], ["O", "9b", 0.001, 0.3863, 0.4456], ["O", "9b", 0.0679, 0.6925, 0.2874]], "relaxed_in": "r²SCAN+U (U = 1 eV on Np)", "starting_structure": "a calculated one from the Alexandria database"}, "values": {"filled_shells": {"Cd 4d": {"electrons_per_atom": 9.9, "centre_eV": -6.33, "lower_mark_eV": -6.5, "upper_mark_eV": -5.0}, "Np 6d": {"electrons_per_atom": 1.7, "centre_eV": -3.01, "lower_mark_eV": -3.9, "upper_mark_eV": -2.0}, "Np 5f": {"electrons_per_atom": 3.5, "centre_eV": -1.24, "lower_mark_eV": -2.7, "upper_mark_eV": -0.2}, "O 2p": {"electrons_per_atom": 4.9, "centre_eV": -1.86, "lower_mark_eV": -3.5, "upper_mark_eV": -0.5}}, "shares_within_0.3_eV_of_the_valence_band_top_percent": {"O 2p": 52, "Np 5f": 38, "Cd 4d": 3, "Ca 3d": 1, "the rest": 5}, "shares_within_0.3_eV_of_the_conduction_band_bottom_percent": {"Np 5f": 85, "O 2p": 10, "Ca 3d": 1, "the rest": 3}, "shares_of_the_highest_filled_state_percent": {"O 2p": 74, "Np 5f": 12, "Cd 4d": 5, "Ca 3d": 2, "the rest": 7}, "shares_of_the_lowest_empty_state_percent": {"Np 5f": 82, "O 2p": 6, "Ca 3d": 1, "the rest": 11}}, "ground_state": {"method": "r²SCAN+U", "program": "dft", "energy_above_hull_meV_per_atom": 31, "magnetic_order": "antiferromagnetic", "kind_of_order_is_decided_in_this_method": false}, "notes_on_the_results": {"notes": ["The remaining notes are on the crystal's structure and ground state.", "The magnetic order is undecided, since the lowest states are too close to rank with confidence.", "The gap depends on the order: in r²SCAN+U and on the same k-points, another state, with a net moment of 1.0 μB per formula unit, has a gap that is 0.22 eV narrower.", "The electrons with a U may settle in several states, and this is the lowest that a search found in this cell."]}, "run_times": {"this_property": ["r²SCAN+U single point with density of states, 2 runs (20 atoms, 5×5×5 k-mesh, 11×11×11 k-mesh for the density of states, spin-polarised): 4.5 to 4.8 min each on 16 vCPUs (Intel Xeon).", "Of these, the runs added for the analysis of the shells (methods run: r²SCAN+U) used 71 vCPU-minutes.", "Of these, the runs added for the analysis of the band edges (methods run: r²SCAN+U) used 78 vCPU-minutes.", "A calculation may also rest on runs that weren't added for it."]}}